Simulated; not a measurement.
{"formula": "Au4GaGe", "space_group": "P2/m", "property": "Bader charges", "method": {"name": "r²SCAN, with Bader's analysis of the density", "program": "our DFT code", "known_error": "In our tests on over 100 crystals, our DFT code's and VASP's mean charges of an element differed by 0.01 e in the median, and by about 0.3 e at most, in perchlorates, where our DFT code's match a calculation with all the electrons."}, "notes": ["A Bader charge is not an oxidation state: in a salt it's usually smaller, and in an alloy it also counts how the atoms share the space.", "Our own script averages the atoms' charges, and gives any maximum of the density on a bond between two like atoms of a non-metal or metalloid to those atoms.", "Electrons between the atoms, as in an electride, count as an atom's unless the density has a maximum there.", "The values leave out spin–orbit coupling."], "structure": {"cell": {"a": 3.894, "b": 3.497, "c": 7.953, "beta": 90.04}, "sites": [["Au", "2m", 0.1017, 0, 0.6707], ["Au", "2n", 0.3924, 0.5, 0.1664], ["Ga", "1a", 0, 0, 0], ["Ge", "1h", 0.5, 0.5, 0.5]], "relaxed_in": "r²SCAN", "starting_structure": "a calculated one from the Alexandria database"}, "values": {"mean_charges_e": {"Au": -0.33, "Ga": 0.76, "Ge": 0.55}, "mean_basin_volumes_Å3": {"Au": 20.1, "Ga": 13.0, "Ge": 15.0}}, "ground_state": {"method": "r²SCAN", "program": "our DFT code", "energy_above_hull_meV_per_atom": 88, "magnetic_order": "none"}, "run_times": {"this_property": ["Our DFT code, r²SCAN single point with Bader charges (6 atoms, 800 k-points): 37 s on 4 vCPUs (AMD EPYC)."]}}